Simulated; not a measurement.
{"series": "Core levels after adsorption of compounds of W on bare Cu(111)", "what_changes": "the ligands", "about": "These values are gathered from the members' own records, and the series may have further members that aren't given here. A pair of members is compared in the methods that have both. The methods disagree on it if two put it in opposite orders, each by more than any stated margin, and it's otherwise too close to tell if one is within that margin. Signs are counted likewise. A percentage is null where the mean size is within the margin. Agreement between methods doesn't show that they're right.", "quantities": [{"quantity": "W 4f7/2 binding energy from the Fermi level, in eV", "methods_and_checks": ["Plane-wave PAW DFT in VASP 6.6.1, as the difference of total energies with and without a core hole, corrected on a surface for the hole's periodic images. Each functional takes the same structure, which r²SCAN+rVV10 in our DFT code relaxed, mostly from a learned potential's proposal. Each element's binding energies are tied to one measured line, so the functionals' agreement on their size shows little, and it's their changes between members that test them. The runs have a frozen core, and on our test molecules r²SCAN's 2p shifts of Al, Si, P and S were on average 6 to 7% larger than all-electron PySCF's, by up to 0.6 eV, and some metals' were off by as large a share or more. A small shift whose initial- and final-state parts nearly cancel can be off by a larger one. A member with unlike atoms of an element gives the sort that its note names. Unless the quantity names an element, that atom can be of another element from one member to the next, as the one that binds comes first. Outside metals each face has its own zero, its vacuum level, so a change of binding energy between faces includes that of their potentials, and spectra wouldn't show it as it stands. Members can differ in their site and coverage, and their own records have the known errors."], "members": [{"member": "WCl5", "note": "4f7/2 of W in WCl5, bonded to 5 Cl, and to 3 Cu of the surface; its own record has a doubt; its sort is unchecked against measurements", "r²SCAN": 32.0, "RPBE": 32.0, "PBEsol": 31.99}, {"member": "W(CO)6", "note": "4f7/2 of W in W(CO)6, bonded to 6 C; its sort is unchecked against measurements", "r²SCAN": 31.94, "RPBE": 31.92, "PBEsol": 31.87}, {"member": "W(NtBu)2(NMe2)2", "note": "4f7/2 of W in W(NtBu)2(NMe2)2, bonded to 4 N; its sort is unchecked against measurements", "r²SCAN": 33.16, "RPBE": 33.03, "PBEsol": 32.95}], "agreement": {"margin": 0.1, "all methods": {"on_each_member's_sign": {"agree": 3, "disagree": 0}, "on_each_pair's_order": {"agree": 2, "disagree": 0, "too_close_to_tell": 1}}, "RPBE against r²SCAN": {"on_each_member's_sign": {"agree": 3, "disagree": 0}, "on_each_pair's_order": {"agree": 2, "disagree": 0, "too_close_to_tell": 1}, "mean_difference": -0.05, "mean_absolute_difference_as_percent_of_the_mean_size": 0.2, "mean_absolute_difference_in_changes_between_members_as_percent_of_their_mean_size": 10.7}, "PBEsol against r²SCAN": {"on_each_member's_sign": {"agree": 3, "disagree": 0}, "on_each_pair's_order": {"agree": 2, "disagree": 0, "too_close_to_tell": 1}, "mean_difference": -0.0967, "mean_absolute_difference_as_percent_of_the_mean_size": 0.3, "mean_absolute_difference_in_changes_between_members_as_percent_of_their_mean_size": 16.4}}}, {"quantity": "shift from the substrate's own line, of a surface atom that the species has changed, in eV", "methods_and_checks": ["Plane-wave PAW DFT in VASP 6.6.1, as the difference of total energies with and without a core hole, corrected on a surface for the hole's periodic images. Each functional takes the same structure, which r²SCAN+rVV10 in our DFT code relaxed, mostly from a learned potential's proposal. Each element's binding energies are tied to one measured line, so the functionals' agreement on their size shows little, and it's their changes between members that test them. The runs have a frozen core, and on our test molecules r²SCAN's 2p shifts of Al, Si, P and S were on average 6 to 7% larger than all-electron PySCF's, by up to 0.6 eV, and some metals' were off by as large a share or more. A small shift whose initial- and final-state parts nearly cancel can be off by a larger one. A member with unlike atoms of an element gives the sort that its note names. Unless the quantity names an element, that atom can be of another element from one member to the next, as the one that binds comes first. Outside metals each face has its own zero, its vacuum level, so a change of binding energy between faces includes that of their potentials, and spectra wouldn't show it as it stands. Members can differ in their site and coverage, and their own records have the known errors."], "members": [{"member": "WCl5", "note": "2p3/2 of surface Cu bonded to 9 Cu, and to Cl and W of the species; its sort is unchecked against measurements", "r²SCAN": -0.08, "RPBE": -0.07, "PBEsol": -0.05}, {"member": "W(CO)6", "note": "2p3/2 of surface Cu bonded to 9 Cu, and to C of the species; its sort is unchecked against measurements", "r²SCAN": 0.59, "RPBE": 0.56, "PBEsol": 0.57}, {"member": "W(NtBu)2(NMe2)2", "note": "2p3/2 of surface Cu bonded to 9 Cu, and to N of the species; the mean of 1 at -0.26 and 2 at -0.12 in r²SCAN; its sort is unchecked against measurements", "r²SCAN": -0.17, "RPBE": -0.17, "PBEsol": -0.17}], "agreement": {"margin": 0.1, "all methods": {"on_each_member's_sign": {"agree": 2, "disagree": 0, "too_close_to_tell": 1}, "on_each_pair's_order": {"agree": 2, "disagree": 0, "too_close_to_tell": 1}}, "RPBE against r²SCAN": {"on_each_member's_sign": {"agree": 2, "disagree": 0, "too_close_to_tell": 1}, "on_each_pair's_order": {"agree": 2, "disagree": 0, "too_close_to_tell": 1}, "mean_difference": -0.00667, "mean_absolute_difference_as_percent_of_the_mean_size": 4.8, "mean_absolute_difference_in_changes_between_members_as_percent_of_their_mean_size": 5.3}, "PBEsol against r²SCAN": {"on_each_member's_sign": {"agree": 2, "disagree": 0, "too_close_to_tell": 1}, "on_each_pair's_order": {"agree": 2, "disagree": 0, "too_close_to_tell": 1}, "mean_difference": 0.00333, "mean_absolute_difference_as_percent_of_the_mean_size": 6.0, "mean_absolute_difference_in_changes_between_members_as_percent_of_their_mean_size": 6.6}}}, {"quantity": "C 1s binding energy from the Fermi level, in eV", "methods_and_checks": ["Plane-wave PAW DFT in VASP 6.6.1, as the difference of total energies with and without a core hole, corrected on a surface for the hole's periodic images. Each functional takes the same structure, which r²SCAN+rVV10 in our DFT code relaxed, mostly from a learned potential's proposal. Each element's binding energies are tied to one measured line, so the functionals' agreement on their size shows little, and it's their changes between members that test them. The runs have a frozen core, and on our test molecules r²SCAN's 2p shifts of Al, Si, P and S were on average 6 to 7% larger than all-electron PySCF's, by up to 0.6 eV, and some metals' were off by as large a share or more. A small shift whose initial- and final-state parts nearly cancel can be off by a larger one. A member with unlike atoms of an element gives the sort that its note names. Unless the quantity names an element, that atom can be of another element from one member to the next, as the one that binds comes first. Outside metals each face has its own zero, its vacuum level, so a change of binding energy between faces includes that of their potentials, and spectra wouldn't show it as it stands. Members can differ in their site and coverage, and their own records have the known errors."], "members": [{"member": "W(CO)6", "note": "1s of C in W(CO)6, bonded to O and W, and to Cu of the surface; its sort is unchecked against measurements", "r²SCAN": 285.91, "RPBE": 285.8, "PBEsol": 286.04}, {"member": "W(NtBu)2(NMe2)2", "note": "1s of C in W(NtBu)2(NMe2)2, bonded to 3 H and N; its sort is unchecked against measurements", "r²SCAN": 285.48, "RPBE": 285.47, "PBEsol": 285.39}], "agreement": {"margin": 0.1, "all methods": {"on_each_member's_sign": {"agree": 2, "disagree": 0}, "on_each_pair's_order": {"agree": 1, "disagree": 0}}, "RPBE against r²SCAN": {"on_each_member's_sign": {"agree": 2, "disagree": 0}, "on_each_pair's_order": {"agree": 1, "disagree": 0}, "mean_difference": -0.06, "mean_absolute_difference_as_percent_of_the_mean_size": 0.0, "mean_absolute_difference_in_changes_between_members_as_percent_of_their_mean_size": 23.3}, "PBEsol against r²SCAN": {"on_each_member's_sign": {"agree": 2, "disagree": 0}, "on_each_pair's_order": {"agree": 1, "disagree": 0}, "mean_difference": 0.02, "mean_absolute_difference_as_percent_of_the_mean_size": 0.0, "mean_absolute_difference_in_changes_between_members_as_percent_of_their_mean_size": 51.2}}}]}